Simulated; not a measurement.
{"series": "Binding of C₂H₃N₃, to give Au(I) with n × 1,2,4-triazole, at a net charge of +1", "what_changes": "the number of ligands, n", "about": "These values are gathered from the members' own records, and the series may have further members that aren't given here. A pair of members is compared in the methods that have both. The methods disagree on it if two put it in opposite orders, each by more than any stated margin, and it's otherwise too close to tell if one is within that margin. Signs are counted likewise. A percentage is null where the mean size is within the margin. Agreement between methods doesn't show that they're right.", "quantities": [{"quantity": "log₁₀ K of binding, with 12 outer waters", "methods_and_checks": ["Single points in def2-TZVPD and SMD water, with any CCSD(T) in a local approximation (DLPNO) and near its basis limit, on B3LYP-D4's structures and vibrations of the lowest forms that a learned potential proposed, at 25 °C. Any CCSD(T) has ωB97M-V's outer waters. All methods share their arrangements, which scatter by about 6 kJ/mol a solute, so small differences between members may be chance. Against 553 binding constants that were measured, or follow from measured constants, ωB97M-V's values with 12 outer waters were 2.5 powers of ten off on average (50% of their mean size), with a mean error of +1.8. The other methods' average misses were: PBE0-D3(BJ) 3.3, r²SCAN-D4 2.9, CCSD(T) 2.5 (on 131). Between like-charged cases that differ only in the ion or the ligand, the 2741 changes were off by 67% of their measured mean size, and 92% of the 1754 of a power of ten or more had the right sign. Within one oxidation state, the 2708 changes were off by 67% of their measured mean size, and 92% of the 1736 of a power of ten or more had the right sign. The check of ωB97M-V, whose marks were 2 powers of ten, 50% and 85%, was missed."], "members": [{"member": "n = 1", "note": "[Au(H₂O)₂]⁺ + C₂H₃N₃ ⇌ [Au(C₂H₃N₃)(H₂O)]⁺ + H₂O.", "ωB97M-V": 8.0, "PBE0-D3(BJ)": 8.0, "r²SCAN-D4": 7.6, "CCSD(T)": 9.6}, {"member": "n = 2", "note": "[Au(C₂H₃N₃)(H₂O)]⁺ + C₂H₃N₃ ⇌ [Au(C₂H₃N₃)₂]⁺ + H₂O.", "ωB97M-V": 6.9, "PBE0-D3(BJ)": 7.5, "r²SCAN-D4": 6.7, "CCSD(T)": 8.2}], "agreement": {"margin": 0.5, "all methods": {"on_each_member's_sign": {"agree": 2, "disagree": 0}, "on_each_pair's_order": {"agree": 0, "disagree": 0, "too_close_to_tell": 1}}, "PBE0-D3(BJ) against ωB97M-V": {"on_each_member's_sign": {"agree": 2, "disagree": 0}, "on_each_pair's_order": {"agree": 0, "disagree": 0, "too_close_to_tell": 1}, "mean_difference": 0.3, "mean_absolute_difference_as_percent_of_the_mean_size": 4.0, "mean_absolute_difference_in_changes_between_members_as_percent_of_their_mean_size": 54.5}, "r²SCAN-D4 against ωB97M-V": {"on_each_member's_sign": {"agree": 2, "disagree": 0}, "on_each_pair's_order": {"agree": 1, "disagree": 0}, "mean_difference": -0.3, "mean_absolute_difference_as_percent_of_the_mean_size": 4.0, "mean_absolute_difference_in_changes_between_members_as_percent_of_their_mean_size": 18.2}, "CCSD(T) against ωB97M-V": {"on_each_member's_sign": {"agree": 2, "disagree": 0}, "on_each_pair's_order": {"agree": 1, "disagree": 0}, "mean_difference": 1.45, "mean_absolute_difference_as_percent_of_the_mean_size": 19.5, "mean_absolute_difference_in_changes_between_members_as_percent_of_their_mean_size": 27.3}}}, {"quantity": "log₁₀ K of binding, with no outer waters", "methods_and_checks": ["Single points in def2-TZVPD and SMD water, with any CCSD(T) in a local approximation (DLPNO) and near its basis limit, on B3LYP-D4's structures and vibrations of the lowest forms that a learned potential proposed, at 25 °C. Each species' form was chosen by ωB97M-V, allowing for outer waters, and so needn't be its lowest without them, or in another method. Against 553 binding constants that were measured, or follow from measured constants, ωB97M-V's values with no outer waters were 9.3 powers of ten off on average (185% of their mean size), with a mean error of +9.3. The other methods' average misses were: PBE0-D3(BJ) 10.0, r²SCAN-D4 10.1, LC-ωPBE-D3(BJ) 10.4, CCSD(T) 9.1 (on 188). Between like-charged cases that differ only in the ion or the ligand, the 2741 changes were off by 121% of their measured mean size, and 93% of the 1754 of a power of ten or more had the right sign. Within one oxidation state, the 2708 changes were off by 120% of their measured mean size, and 93% of the 1736 of a power of ten or more had the right sign. The check of ωB97M-V, whose marks were 2 powers of ten, 50% and 85%, was missed."], "members": [{"member": "n = 1", "note": "[Au(H₂O)₂]⁺ + C₂H₃N₃ ⇌ [Au(C₂H₃N₃)(H₂O)]⁺ + H₂O.", "ωB97M-V": 10.2, "PBE0-D3(BJ)": 11.8, "r²SCAN-D4": 11.6, "LC-ωPBE-D3(BJ)": 11.7, "CCSD(T)": 11.8}, {"member": "n = 2", "note": "[Au(C₂H₃N₃)(H₂O)]⁺ + C₂H₃N₃ ⇌ [Au(C₂H₃N₃)₂]⁺ + H₂O.", "ωB97M-V": 8.0, "PBE0-D3(BJ)": 9.2, "r²SCAN-D4": 8.7, "LC-ωPBE-D3(BJ)": 9.4, "CCSD(T)": 9.3}], "agreement": {"margin": 0.5, "all methods": {"on_each_member's_sign": {"agree": 2, "disagree": 0}, "on_each_pair's_order": {"agree": 1, "disagree": 0}}, "PBE0-D3(BJ) against ωB97M-V": {"on_each_member's_sign": {"agree": 2, "disagree": 0}, "on_each_pair's_order": {"agree": 1, "disagree": 0}, "mean_difference": 1.4, "mean_absolute_difference_as_percent_of_the_mean_size": 15.4, "mean_absolute_difference_in_changes_between_members_as_percent_of_their_mean_size": 18.2}, "r²SCAN-D4 against ωB97M-V": {"on_each_member's_sign": {"agree": 2, "disagree": 0}, "on_each_pair's_order": {"agree": 1, "disagree": 0}, "mean_difference": 1.05, "mean_absolute_difference_as_percent_of_the_mean_size": 11.5, "mean_absolute_difference_in_changes_between_members_as_percent_of_their_mean_size": 31.8}, "LC-ωPBE-D3(BJ) against ωB97M-V": {"on_each_member's_sign": {"agree": 2, "disagree": 0}, "on_each_pair's_order": {"agree": 1, "disagree": 0}, "mean_difference": 1.45, "mean_absolute_difference_as_percent_of_the_mean_size": 15.9, "mean_absolute_difference_in_changes_between_members_as_percent_of_their_mean_size": 4.5}, "CCSD(T) against ωB97M-V": {"on_each_member's_sign": {"agree": 2, "disagree": 0}, "on_each_pair's_order": {"agree": 1, "disagree": 0}, "mean_difference": 1.45, "mean_absolute_difference_as_percent_of_the_mean_size": 15.9, "mean_absolute_difference_in_changes_between_members_as_percent_of_their_mean_size": 13.6}}}, {"quantity": "the product's shortest bond from the centre to that ligand, in Å", "methods_and_checks": ["B3LYP-D4 in C-PCM water, with no outer waters. Each species' form was chosen by ωB97M-V, allowing for outer waters, and so needn't be its lowest without them, or in another method."], "members": [{"member": "n = 1", "note": "In [Au(C₂H₃N₃)(H₂O)]⁺.", "B3LYP-D4": 2.012}, {"member": "n = 2", "note": "In [Au(C₂H₃N₃)₂]⁺.", "B3LYP-D4": 2.032}]}]}